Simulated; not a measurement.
{"formula": "CoRh2Pt8", "space_group": "C2/m", "property": "relaxed structure and formation energy", "method": {"name": "r²SCAN", "program": "dft", "known_error": "On magnetic metals in our tests, it missed measured formation enthalpies by 0.08 eV per atom and volumes by 2% on average. Its competing phases and elements may have used any of our builds. Put on one zero, their energies agreed within 0.13 meV per atom in nine of ten, but about one magnetic run in fifty ended in another state."}, "notes": ["A learned potential took the relaxation's first steps, and DFT finished it. No distortion of lower symmetry was looked for, except any that an order of spins or orbitals brings, so the crystal may be unstable against one.", "The values with spin–orbit coupling rest on a further run, with no atom moved and the spins started along c. All the others leave it out.", "The hull is built from a list of measured and predicted phases of these elements, in the same method. Most of those were relaxed by a learned potential and then loosely by DFT, which in a few left the potential's cell as it was.", "In our tests the cohesive energies of 22 transition metals missed by 0.4 eV per atom on average, and a compound carries its elements' errors in proportion.", "The states at the Fermi level are averaged over about 0.1 eV.", "A label such as Pt1 counts that element's sites, in the structure's order.", "The formation energy is relative to ferromagnetic fcc Co (lower in r²SCAN than its usual form), fcc Rh and fcc Pt.", "Our list of phases has no other structure of this formula, so none was compared.", "r²SCAN puts the magnetic metals Cr, Fe and Co too low in energy beside many of their compounds, so one that has been made can seem unstable, most of all where that element is among its competing phases. In our tests, the formation energies of CoSb, Co₂P, Zr₂Co, HfCo₂, FeGe, FeSi and Cr₃Si lay about 0.1 to 0.2 eV per atom above measured ones, but those of Pt's alloys with Cr or Fe (CrPt₃, FePt, FePt₃ and Fe₃Pt) lay about as far below.", "The magnetic orders were compared without spin–orbit coupling, which is strong on Rh, and can change which is lowest.", "r²SCAN can give a metal moments that are too large, or that the real one lacks, and can choose the wrong order."], "structure": {"cell": {"a": 14.047, "b": 3.887, "c": 6.168, "beta": 105.35}, "sites": [["Co", "2a", 0, 0, 0], ["Rh", "4i", 0.2755, 0, 0.3688], ["Pt", "4i", 0.0918, 0, 0.4453], ["Pt", "4i", 0.181, 0, 0.9134], ["Pt", "4i", 0.3653, 0, 0.8189], ["Pt", "4i", 0.4542, 0, 0.2691]], "relaxed_in": "r²SCAN", "before_relaxation": {"source": "a calculated one from the Alexandria database", "space_group": "C2/m", "cell": {"a": 14.111, "b": 3.922, "c": 6.209, "beta": 105.51}, "sites": [["Co", "2a", 0, 0, 0], ["Rh", "4i", 0.275, 0, 0.3684], ["Pt", "4i", 0.0913, 0, 0.4453], ["Pt", "4i", 0.1803, 0, 0.9119], ["Pt", "4i", 0.3651, 0, 0.82], ["Pt", "4i", 0.4548, 0, 0.2682]]}}, "values": {"formation_energy_eV_per_atom": -0.063, "energy_above_hull_meV_per_atom": 7, "cohesive_energy_eV_per_atom": 5.61, "band_gap_eV": 0.0, "states_at_fermi_level_per_eV_per_atom": 1.17, "unenhanced_sommerfeld_coefficient_mJ_per_K2_per_mol_of_atoms": 2.75, "density_g_per_cm3": 18.67, "volume_Å3_per_atom": 14.76, "magnetic_order": "ferromagnetic", "kind_of_order_is_decided_in_this_method": true, "net_moment_μB_per_formula_unit": 6.37, "formation_energy_with_spin_orbit_eV_per_atom": -0.056, "band_gap_with_spin_orbit_eV": 0.0, "states_at_fermi_level_with_spin_orbit_per_eV_per_atom": 1.15, "dimensions_of_bonding": 3, "is_polar": false, "nearest_neighbours_Å": {"Pt–Pt": 2.7, "Co–Pt": 2.71, "Rh–Pt": 2.73}, "neighbours": {"Co": "12 Pt (2 at 2.71, 2 at 2.73 and 8 at 2.74 Å) [cuboctahedron]", "Rh": "10 Pt at 2.73 to 2.80 Å and 2 Rh at 2.74 Å [cuboctahedron]", "Pt1": "8 Pt at 2.70 to 2.83 Å, 1 Co at 2.71 Å and 3 Rh (2 at 2.73 and 1 at 2.74 Å) [cuboctahedron]", "Pt2": "1 Co at 2.73 Å, 8 Pt at 2.74 to 2.83 Å and 3 Rh (1 at 2.77 and 2 at 2.78 Å) [cuboctahedron]", "Pt3": "7 Pt at 2.70 to 2.80 Å, 3 Rh (1 at 2.73 and 2 at 2.80 Å) and 2 Co at 2.74 Å [cuboctahedron]", "Pt4": "9 Pt at 2.73 to 2.81 Å, 1 Rh at 2.74 Å and 2 Co at 2.74 Å [cuboctahedron]"}, "shortest_distances_of_other_pairs_Å": {"Co–Co": 3.89, "Co–Rh": 3.94}, "lowest_mixture_of_other_formulas": [{"formula": "CoPt8", "space_group": "I4/mmm", "share_of_atoms": 0.409, "formation_energy_eV_per_atom": -0.078, "structure_is_from": "OQMD"}, {"formula": "CoRh2Pt6", "space_group": "Fmmm", "share_of_atoms": 0.409, "formation_energy_eV_per_atom": -0.078, "structure_is_by_analogy": true}, {"formula": "RhPt", "space_group": "I4_1/amd", "share_of_atoms": 0.182, "formation_energy_eV_per_atom": -0.029, "structure_is_from": "Alexandria"}], "energy_above_that_mixture_meV_per_atom": 7}, "run_times": {"relaxation_and_ground_state": ["The learned potential PET-OMat, first guess at the structure, which DFT may not use (11 atoms): 10 s on 4 vCPUs (AMD EPYC).", "r²SCAN single point, 2 runs (11 atoms): 20 s (72 k-points, spin-polarised) and 23 s (336 k-points, light settings) on 4 vCPUs (AMD EPYC).", "r²SCAN single point, 19 runs (spin-polarised): from 13 s (11 atoms, 288 k-points, light settings) to 1.7 min (22 atoms, 288 k-points) on 16 vCPUs (AMD EPYC), summing to 12 min.", "r²SCAN relaxation, 2 runs (spin-polarised, 5 steps): 26 s (11 atoms, 240 k-points) and 74 s (22 atoms, 120 k-points) on 16 vCPUs (AMD EPYC).", "r²SCAN single point with band energies (11 atoms, 600 k-points, bands at 372 k-points, spin-polarised): 56 s on 16 vCPUs (AMD EPYC).", "r²SCAN single point with density of states (11 atoms, 135 k-points, 1,080-point k-mesh for the density of states, spin-polarised): 24 s on 16 vCPUs (AMD EPYC).", "r²SCAN+SOC single point with density of states (11 atoms, 135 k-points, 1,080-point k-mesh for the density of states): 1.9 min on 16 vCPUs (AMD EPYC).", "Together these used 4.5 vCPU-hours."]}}